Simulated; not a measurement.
{"formula": "Ca4RhZn3", "space_group": "Pmm2", "property": "plasma frequency and Fermi velocity", "method": {"name": "r²SCAN", "program": "The DFT code and BoltzTraP2 26.3.1", "known_error": "In our tests on 28 metals, its plasma frequencies missed the measured ones by 13% in the median and were mostly too high, most of all in the magnets Fe and FeSn, at 1.7 and 2.6 times the measured."}, "notes": ["BoltzTraP2 interpolated the bands from 1204 irreducible k-points. The sums over the Fermi surface are at 300 K, without spin–orbit coupling. The plasma frequency is Drude's, unscreened. All electrons are taken to have one mean free path λ, which isn't calculated. Correlations that make electrons heavier are left out."], "structure": {"cell": {"a": 4.229, "b": 4.288, "c": 11.064}, "sites": [["Ca", "1a", 0, 0, 0], ["Ca", "1b", 0, 0.5, 0.3068], ["Ca", "1c", 0.5, 0, 0.5324], ["Ca", "1d", 0.5, 0.5, 0.7994], ["Rh", "1a", 0, 0, 0.7187], ["Zn", "1b", 0, 0.5, 0.6028], ["Zn", "1c", 0.5, 0, 0.2211], ["Zn", "1d", 0.5, 0.5, 0.0973]], "relaxed_in": "r²SCAN", "starting_structure": "a calculated one from the Alexandria database"}, "values": {"plasma_frequency_eV": 3.58, "rms_fermi_velocity_1e5_m_per_s": 4.77, "resistivity_times_mean_free_path_1e-16_ohm_m2": 19.9, "lowest_plasma_frequency_eV": 2.59, "highest_plasma_frequency_eV": 4.44, "resistivity_times_mean_free_path_along_best_axis_1e-16_ohm_m2": 14.3, "resistivity_times_mean_free_path_along_worst_axis_1e-16_ohm_m2": 31.3}, "ground_state": {"method": "r²SCAN", "program": "dft", "energy_above_hull_meV_per_atom": 21, "magnetic_order": "none"}, "notes_on_the_results": {"notes": ["The plasma frequency is 4.44 eV along b, 3.47 along a and 2.59 along c, with a root mean square of 3.58. On their own k-mesh, these sums have 0.54 states per eV and atom at the Fermi level.", "The resistivity times λ is 14.3 × 10⁻¹⁶ Ω m² along b, 20.4 along a and 31.3 along c, with a harmonic mean of 19.9."]}, "run_times": {"this_property": ["r²SCAN single point with band energies (8 atoms, 240 k-points, bands at 82 k-points): 28 s on 4 vCPUs (AMD EPYC).", "r²SCAN single point with band energies, 6 runs (8 atoms, 240 k-points): from 13 s (bands at 180 k-points) to 31 s (bands at 1,204 k-points) on 16 vCPUs (AMD EPYC), summing to 1.9 min.", "BoltzTraP2, band interpolation and Boltzmann transport, 4 runs (8 atoms, 6 bands): from 3 s (82 irreducible k-points) to 11 s (1,204 irreducible k-points) on 4 vCPUs (Intel Xeon), summing to 24 s.", "Together these used 34 vCPU-minutes."]}}